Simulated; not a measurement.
{"formula": "SrNbO2N", "space_group": "Ima2", "property": "spin–orbit splittings at the band edges", "method": {"name": "r²SCAN with spin–orbit coupling", "program": "dft", "known_error": "In our tests on 11 semiconductors with no atom heavier than tellurium, r²SCAN's split-off energies were typically 5% under the measured ones (in Carrier and Wei, arXiv:cond-mat/0403409), while its gaps are usually too narrow, and its spin splittings have had only one test against measurement (Sakano et al., arXiv:1205.3005)."}, "notes": ["The bands, and so the gap, were made self-consistent with spin–orbit coupling, with no atom moved.", "Coordinates of k are in the reciprocal axes of the conventional cell.", "The remaining notes are on the crystal's structure and ground state.", "The gap in r²SCAN is typically 20 to 30% too narrow, by our tests."], "structure": {"cell": {"a": 7.995, "b": 5.768, "c": 5.832}, "sites": [["Sr", "4a", 0, 0, 0], ["Nb", "4b", 0.25, 0.0134, 0.5003], ["O", "4a", 0, 0, 0.4517], ["O", "4b", 0.25, 0.7204, 0.6688], ["N", "4b", 0.25, 0.2218, 0.7397]], "relaxed_in": "r²SCAN", "starting_structure": "a calculated one from the Open Quantum Materials Database"}, "values": {"r²SCAN_gap_without_the_coupling_eV": 1.89, "r²SCAN_gap_with_the_coupling_eV": 1.88, "valence_top_at": "near k = (0, 0.17, 0)", "conduction_bottom_at": "Γ", "valence_spin_splitting_meV": 10, "conduction_spin_splitting_meV": 0, "conduction_spin_splitting_coefficient_α_eV_Å": "under 0.05"}, "measured": ["Measured on SrNbO2N (alloy, I4/mcm): band gap 1.9 eV (optical absorption edge).", "Measured on SrNbO2N (phase not stated): band gap 1.8 eV."], "ground_state": {"method": "r²SCAN", "program": "dft", "energy_above_hull_meV_per_atom": 0, "magnetic_order": "none"}, "notes_on_the_results": {"notes": ["Without the coupling, neither edge is a threefold level that lies clear of the other bands, so no split-off energy is given.", "Spins at the valence edge: the band's two branches lie 10 meV apart. The edge lies 0.181 Å⁻¹ from Γ, where time reversal makes them meet, and 19 meV higher than the band there. That is more than the splitting, so the edge has been moved by something else, and no linear coefficient describes it.", "Spins at the conduction edge: the band's two branches lie within 1 meV of each other. Near Γ they have no splitting that is linear in k, or one with a coefficient under 0.05 eV Å. The fit gives about 0.018, which is too small to be resolved here."]}, "run_times": {"this_property": ["r²SCAN+SOC single point with band energies (10 atoms, 4×4×4 k-mesh, with a search for the band edges over many further k-points): 22 s on 16 vCPUs (AMD EPYC)."]}}